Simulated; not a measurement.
{"material": "amorphous SiO₂/largely crystalline HfO₂ with an oxide layer of 50% Pr and 50% Zr", "family": "dipole layers between amorphous silica and largely crystalline hafnia", "design": {"dopant": "Zr", "codopant": "Pr", "share": 50}, "added_cations_1e14_per_cm2": {"Pr": 3.63, "Zr": 3.63}, "method": "Learned potentials made this structure. NEP89 quenched the two films, and PET-MAD relaxed them, and then, with every mass set to 25 u, melted the middle of the stack at 5000 K, held it at 3200 K for 4.5 ps, cooled it to 1400 K in 9 ps and then to 100 K, and relaxed it. r²SCAN in our DFT code at 500 eV (PAW, Γ point, dipole correction) then relaxed it for up to 12 steps, towards 0.12 eV/Å. Atoms tagged 0 stayed where the potentials put them, and those tagged 2 moved as one body. The undoped stacks' and crystalline oxides' values were calculated beforehand in our DFT code, with the same PAW files. A threshold shift is the vacuum step of a blank, which is the same stack with a layer of HfO₂, less this stack's. The learned potential is poor for open 4f shells, so it melted La in place of Pr, and only the DFT relaxation tells the two apart. There Pr is trivalent, with its 4f electrons held in the core, so their levels are left out of the gap.", "check_against_measurements": "This method missed its check: for six elements, differences between mean shifts were 0.32 V off, where 0.25 was allowed and predicting no change gives 0.44. That supports a large change's direction, and not its size. The other quantities are unchecked. No measured shift was compared for Pr. No measured shift was compared for Zr.", "limits": "There is no silicon channel, gate metal or fixed charge, and the layer was put at the interface by hand. The potentials have no explicit long-range electrostatics. PET-MAD's energies favour large dipoles more than r²SCAN's do, so it probably exaggerates differences between layers. The slab's free faces can set its gap. The melt's height is fixed by an assumed volume for each oxide, which the added thickness mostly repeats.", "note": "This is one small glass. Its step scatters from glass to glass by 0.6 to 1.2 V, depending on the layer, so only the mean of many is a prediction. A state's shares are as our DFT code divides it among the atoms, and another division would give other shares.", "caution": "Some of these results are doubtful; see the notes after them.", "zero_of_the_shifts": "The blank only adds HfO₂ to HfO₂, which should shift nothing, yet its vacuum step lies 0.26 ± 0.05 V from that of the stack with no layer, for an unknown cause. So the zero of these shifts is unsure by about that much, and those from the blank were mostly more negative than the measured ones.", "threshold_shift_of_all_cells_V": {"mean": -0.477, "standard_error": 0.066, "cells": 127, "mean_from_the_stack_with_no_layer": -0.214}, "r2SCAN": {"vacuum_step_hafnia_less_silica_eV": -0.828, "slab_gap_eV": 4.275, "highest_filled_state_shares": {"O": 0.92, "Si": 0.0, "Hf": 0.01, "Pr": 0.01, "Zr": 0.06}, "lowest_empty_state_shares": {"O": 0.44, "Si": 0.0, "Hf": 0.4, "Pr": 0.02, "Zr": 0.14}, "threshold_shift_V": 0.054, "largest_force_left_eV_per_angstrom": 0.09, "dopants": {"Pr": {"effective_coordination_number": 5.46, "oxygen_bond_angstrom": 2.417, "share_of_its_oxygens_on_Si": 0.3, "share_of_its_oxygens_on_Hf": 0.4}, "Zr": {"effective_coordination_number": 4.64, "oxygen_bond_angstrom": 2.045, "share_of_its_oxygens_on_Si": 0.18, "share_of_its_oxygens_on_Hf": 0.47}}, "Si_O_Si_bridges": 45, "oxygens_on_one_Si": 6, "O_O_bonds": 0}, "structure_from_the_learned_potentials": {"cell_angstrom": [10.5, 10.5, 29.0], "elements": "O O O O O O Si O O O O Si O Si O O O O O O Si Si O O O Si O O Si Si O O Si O O O Si Si O O O Si O Si O Si O O O O O Si Si Si O O Si Si O Si O Si O Si O O O Si O O O Si O O O Hf O O O Hf Hf Hf O O O Hf Hf O O O O O O O O O O O Hf O O Hf O Hf O Hf O O Hf Hf O O Hf O O Hf Hf Hf O O O O O Hf Hf Hf O O O O O O Hf O O O Hf Hf O O Hf Hf O O O O Pr O O O O O O O Zr Pr O Zr Pr Pr O O Zr O O Zr", "tags": "1000110101101101010001000110101111010011010010111001100011011011001000101211222212112122121222211111122121122121211221122221211112122112111222121111111111111111111111", "positions_angstrom": [[3.111, 10.101, 12.885], [0.661, 9.747, 8.014], [6.392, 0.08, 5.749], [7.056, 6.276, 7.639], [4.447, 5.77, 16.513], [6.573, 4.326, 9.439], [3.548, 4.322, 8.261], [5.376, 0.947, 13.42], [1.014, 5.761, 5.391], [1.48, 9.715, 10.737], [8.146, 3.389, 15.463], [2.032, 4.522, 5.69], [4.579, 6.739, 11.398], [7.593, 8.942, 9.474], [0.21, 8.219, 5.896], [8.6, 2.058, 9.252], [8.786, 9.761, 6.739], [3.594, 5.412, 9.422], [6.623, 9.384, 8.163], [3.448, 2.837, 8.908], [7.683, 5.137, 8.57], [5.814, 7.752, 11.652], [4.848, 4.446, 7.291], [6.923, 8.059, 5.814], [3.56, 4.6, 5.038], [9.908, 6.746, 9.296], [4.845, 4.07, 11.377], [0.083, 6.417, 7.802], [1.482, 10.447, 9.267], [8.781, 2.547, 7.763], [6.701, 7.887, 10.312], [2.476, 5.155, 11.792], [4.716, 10.01, 13.344], [6.665, 7.137, 12.88], [0.452, 0.403, 5.636], [0.495, 3.712, 10.814], [10.4, 6.648, 6.192], [6.131, 1.59, 6.316], [0.447, 6.377, 10.528], [9.292, 4.271, 18.271], [1.228, 3.154, 5.241], [0.832, 5.131, 11.58], [7.602, 1.926, 6.876], [0.953, 1.858, 6.202], [9.074, 8.202, 9.244], [5.069, 4.354, 5.685], [8.712, 5.719, 9.638], [5.358, 9.205, 12.087], [6.84, 2.239, 11.111], [2.431, 1.623, 6.811], [10.278, 2.245, 7.256], [0.421, 2.116, 11.0], [8.132, 1.366, 10.614], [3.51, 1.493, 8.004], [5.62, 2.829, 5.364], [5.017, 1.381, 7.47], [7.068, 5.611, 13.27], [6.429, 3.807, 10.96], [8.871, 6.285, 5.706], [3.86, 5.368, 11.004], [0.772, 1.383, 9.585], [7.275, 6.494, 6.047], [7.336, 4.696, 11.947], [1.627, 10.384, 12.262], [2.263, 4.556, 7.302], [8.531, 4.134, 7.631], [7.831, 10.302, 10.356], [10.399, 9.663, 6.568], [6.222, 5.468, 5.292], [3.064, 0.186, 8.813], [0.632, 9.933, 13.425], [7.186, 9.444, 6.628], [7.557, 10.088, 16.474], [4.08, 10.24, 23.95], [4.02, 6.692, 20.253], [9.357, 8.161, 19.862], [9.316, 2.593, 21.948], [7.576, 7.8, 23.904], [7.582, 10.242, 23.952], [5.827, 3.841, 23.532], [5.898, 2.827, 19.812], [7.578, 1.182, 22.427], [9.09, 1.566, 18.105], [7.597, 1.451, 20.257], [4.077, 2.547, 23.899], [0.582, 0.142, 18.546], [4.082, 6.427, 22.426], [9.329, 0.063, 22.138], [2.28, 4.14, 17.942], [4.076, 4.99, 23.958], [9.384, 6.794, 18.423], [2.322, 2.587, 21.947], [0.582, 4.987, 23.962], [9.324, 7.841, 21.946], [5.831, 0.064, 22.135], [5.818, 6.807, 18.465], [7.578, 3.984, 20.087], [2.519, 4.035, 15.05], [2.33, 2.888, 19.791], [7.596, 6.751, 20.321], [0.546, 1.446, 20.153], [5.831, 9.092, 23.524], [5.825, 2.59, 21.944], [4.202, 5.474, 18.542], [7.577, 4.992, 23.962], [9.262, 2.819, 19.757], [4.706, 9.163, 14.738], [0.572, 2.545, 23.902], [9.326, 3.842, 23.536], [5.784, 8.153, 19.904], [5.83, 5.311, 22.142], [4.024, 1.448, 20.303], [7.579, 6.43, 22.432], [4.088, 3.948, 19.912], [8.361, 5.794, 14.164], [2.333, 9.089, 23.525], [0.583, 6.424, 22.43], [7.525, 0.135, 18.436], [2.435, 1.557, 18.227], [2.338, 7.836, 21.94], [7.571, 2.548, 23.905], [4.086, 7.798, 23.898], [9.33, 5.315, 22.15], [2.328, 8.036, 19.775], [4.079, 1.178, 22.425], [0.49, 5.436, 18.529], [0.67, 6.67, 20.245], [7.507, 9.234, 19.937], [0.678, 9.193, 20.065], [0.587, 7.795, 23.896], [5.592, 9.383, 18.141], [2.33, 5.309, 22.14], [9.33, 9.093, 23.53], [2.38, 9.498, 18.148], [5.785, 1.397, 18.381], [0.58, 10.236, 23.955], [7.678, 5.555, 18.634], [4.066, 0.193, 18.71], [5.97, 4.229, 18.181], [2.327, 0.061, 22.136], [0.578, 1.177, 22.429], [2.328, 3.84, 23.532], [7.369, 6.01, 16.668], [5.832, 7.839, 21.94], [9.402, 9.559, 18.369], [1.537, 1.538, 12.043], [4.165, 2.815, 13.765], [0.606, 3.96, 19.968], [4.024, 9.259, 20.142], [0.407, 5.512, 16.372], [9.441, 1.611, 11.566], [2.267, 7.318, 14.853], [2.359, 6.662, 18.155], [0.623, 0.558, 16.527], [6.357, 4.247, 15.998], [2.123, 9.521, 15.229], [5.851, 4.901, 14.085], [2.481, 5.817, 15.951], [9.024, 1.192, 15.544], [6.233, 8.046, 16.216], [2.9, 1.29, 15.18], [0.157, 2.804, 15.209], [1.87, 2.462, 16.259], [5.073, 2.86, 15.788], [0.195, 5.063, 13.048], [9.84, 4.648, 14.877]]}, "structure_after_r2SCAN": {"cell_angstrom": [10.5, 10.5, 29.0], "elements": "O O O O O O Si O O O O Si O Si O O O O O O Si Si O O O Si O O Si Si O O Si O O O Si Si O O O Si O Si O Si O O O O O Si Si Si O O Si Si O Si O Si O Si O O O Si O O O Si O O O Hf O O O Hf Hf Hf O O O Hf Hf O O O O O O O O O O O Hf O O Hf O Hf O Hf O O Hf Hf O O Hf O O Hf Hf Hf O O O O O Hf Hf Hf O O O O O O Hf O O O Hf Hf O O Hf Hf O O O O Pr O O O O O O O Zr Pr O Zr Pr Pr O O Zr O O Zr", "tags": "1000110101101101010001000110101111010011010010111001100011011011001000101211222212112122121222211111122121122121211221122221211112122112111222121111111111111111111111", "positions_angstrom": [[3.039, 10.041, 12.818], [0.661, 9.747, 8.014], [6.392, 0.08, 5.749], [7.056, 6.276, 7.639], [4.57, 5.843, 16.253], [6.55, 4.288, 9.356], [3.548, 4.322, 8.261], [5.292, 1.023, 13.144], [1.014, 5.761, 5.391], [1.385, 9.763, 10.745], [8.154, 3.335, 15.198], [2.032, 4.522, 5.69], [4.554, 6.754, 11.349], [7.594, 8.947, 9.478], [0.21, 8.219, 5.896], [8.612, 2.039, 9.242], [8.786, 9.761, 6.739], [3.579, 5.444, 9.384], [6.623, 9.384, 8.163], [3.448, 2.837, 8.908], [7.683, 5.137, 8.57], [5.768, 7.783, 11.607], [4.848, 4.446, 7.291], [6.923, 8.059, 5.814], [3.56, 4.6, 5.038], [9.907, 6.754, 9.296], [4.831, 4.081, 11.3], [0.083, 6.417, 7.802], [1.47, 10.468, 9.263], [8.781, 2.547, 7.763], [6.722, 7.87, 10.309], [2.469, 5.134, 11.752], [4.67, 10.078, 13.194], [6.559, 7.205, 12.897], [0.452, 0.403, 5.636], [0.461, 3.751, 10.775], [10.4, 6.648, 6.192], [6.131, 1.59, 6.316], [0.439, 6.403, 10.533], [9.457, 4.352, 17.974], [1.228, 3.154, 5.241], [0.815, 5.148, 11.581], [7.602, 1.926, 6.876], [0.953, 1.858, 6.202], [9.073, 8.211, 9.235], [5.069, 4.354, 5.685], [8.712, 5.725, 9.628], [5.287, 9.246, 11.944], [6.872, 2.288, 11.111], [2.431, 1.623, 6.811], [10.278, 2.245, 7.256], [0.428, 2.157, 10.954], [8.136, 1.378, 10.611], [3.51, 1.493, 8.004], [5.62, 2.829, 5.364], [5.017, 1.381, 7.47], [7.075, 5.666, 13.141], [6.421, 3.834, 10.891], [8.871, 6.285, 5.706], [3.839, 5.388, 10.964], [0.789, 1.427, 9.543], [7.275, 6.494, 6.047], [7.313, 4.834, 11.765], [1.566, 10.452, 12.26], [2.263, 4.556, 7.302], [8.531, 4.134, 7.631], [7.821, 10.311, 10.368], [10.399, 9.663, 6.568], [6.222, 5.468, 5.292], [3.064, 0.186, 8.813], [0.558, 10.14, 13.471], [7.186, 9.444, 6.628], [7.754, 10.146, 16.168], [4.24, 10.357, 23.67], [4.194, 6.807, 19.965], [9.504, 8.259, 19.588], [9.476, 2.711, 21.668], [7.736, 7.917, 23.624], [7.742, 10.36, 23.673], [5.987, 3.958, 23.252], [6.052, 2.911, 19.551], [7.738, 1.3, 22.148], [9.287, 1.626, 17.856], [7.759, 1.554, 19.982], [4.237, 2.664, 23.62], [0.722, 0.248, 18.309], [4.242, 6.545, 22.147], [9.489, 0.181, 21.859], [2.436, 4.253, 17.715], [4.236, 5.108, 23.678], [9.516, 6.882, 18.17], [2.482, 2.704, 21.667], [0.742, 5.104, 23.682], [9.484, 7.958, 21.667], [5.991, 0.182, 21.855], [5.999, 6.904, 18.15], [7.742, 4.082, 19.808], [2.6, 4.131, 14.814], [2.49, 3.0, 19.53], [7.731, 6.865, 20.044], [0.705, 1.555, 19.901], [5.991, 9.21, 23.245], [5.985, 2.708, 21.664], [4.337, 5.569, 18.276], [7.737, 5.109, 23.682], [9.423, 2.91, 19.478], [4.756, 9.296, 14.624], [0.732, 2.662, 23.623], [9.486, 3.959, 23.257], [5.95, 8.246, 19.61], [5.99, 5.429, 21.863], [4.199, 1.554, 20.019], [7.739, 6.548, 22.152], [4.237, 4.058, 19.664], [8.416, 5.888, 13.927], [2.493, 9.206, 23.245], [0.743, 6.542, 22.15], [7.712, 0.236, 18.124], [2.591, 1.651, 17.975], [2.498, 7.954, 21.66], [7.731, 2.666, 23.625], [4.246, 7.915, 23.618], [9.49, 5.432, 21.87], [2.493, 8.145, 19.493], [4.239, 1.296, 22.145], [0.643, 5.54, 18.285], [0.831, 6.789, 19.972], [7.658, 9.345, 19.63], [0.849, 9.301, 19.79], [0.747, 7.913, 23.617], [5.746, 9.468, 17.839], [2.49, 5.426, 21.86], [9.49, 9.211, 23.25], [2.547, 9.59, 17.835], [5.964, 1.484, 18.113], [0.74, 10.353, 23.676], [7.831, 5.631, 18.366], [4.24, 0.295, 18.427], [6.096, 4.312, 17.956], [2.487, 0.178, 21.856], [0.738, 1.294, 22.15], [2.488, 3.958, 23.253], [7.558, 5.951, 16.375], [5.992, 7.957, 21.66], [9.571, 9.631, 18.095], [1.558, 1.6, 11.994], [4.187, 2.928, 13.556], [0.755, 4.062, 19.712], [4.186, 9.372, 19.854], [0.537, 5.684, 16.174], [9.463, 1.616, 11.549], [2.395, 7.417, 14.586], [2.517, 6.777, 17.884], [0.772, 0.617, 16.304], [6.381, 4.207, 15.822], [2.251, 9.595, 15.166], [5.898, 4.843, 13.9], [2.585, 5.921, 15.682], [9.312, 1.149, 15.161], [6.377, 8.126, 15.954], [2.92, 1.364, 14.864], [0.243, 2.974, 15.202], [2.04, 2.573, 16.042], [4.972, 2.933, 15.694], [0.217, 5.059, 13.055], [9.76, 4.743, 14.885]]}, "notes_on_the_results": {"known_limit": "Where our DFT code holds a lanthanide's 4f shell in the core, it uses pslibrary's PAW files with an added f projector. That projector was set by agreement with VASP, so a repeat in VASP isn't wholly independent. "}, "run_times": ["melt and quench of 2 cells with the learned potential PET-MAD, 64 runs (166 atoms): 2,256 to 5,454 s each on 4 vCPUs (AMD EPYC, Intel Xeon).", "r²SCAN relaxation in our DFT code, 128 runs (166 atoms): 138 to 1,035 s each on 16 vCPUs (AMD EPYC, Intel Xeon).", "HSE06 single point in our DFT code, 4 runs (166 atoms): 427 to 1,024 s each on 16 vCPUs (AMD EPYC, Intel Xeon)."]}